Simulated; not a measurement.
{"subject": "Diffusion of one Cu adatom on Ag(111) under 1.5% of biaxial tension", "series": ["Adatoms on Ag(111) under 1.5% of biaxial tension, in which the adatom changes", "Cu adatoms on Ag(111), under strain, in which the biaxial strain changes"], "substrate": "The cell has Ag₆₄ and one adatom, in 11.70 × 11.70 Å at 60°, and is 22.6 Å high. It was cut from the fcc crystal (a = 4.077 Å in r²SCAN+rVV10), with close-packed rows along x, and its lowest 32 atoms are held. The clean slab was relaxed in each semilocal method, also from one random shake, which found nothing lower by over 0.02 eV. No other reconstruction was tried, whatever the real face does.", "method": {"r²SCAN+rVV10": "Plane-wave PAW in the DFT code, with a cutoff of 450 eV (the middle of a smooth one), 3 × 3 k-points centred on Γ, Gaussian smearing of 0.15 eV extrapolated to zero, and a dipole correction. Sites and saddles were run without spin, unless a test of each found a lower magnetic state. Each site and saddle is converged to 0.03 eV/Å on DFT's own forces, and each saddle's DFT curvature along its path is negative or nearly zero, unless a doubt says otherwise. Forces had an SCF tolerance of 1e-6 eV an atom, which is looser than the default. Each energy had the default, and the program's search for lower electronic states.", "PBEsol": "Converged in the same way at its own lattice constant (-0.6%), with a cutoff of 420 eV. Its points began at r²SCAN+rVV10's, and it had no search of its own for other sites or paths.", "RPBE": "Converged in the same way at its own lattice constant (+3.3%), with a cutoff of 420 eV. Its points began at r²SCAN+rVV10's, and it had no search of its own for other sites or paths.", "search": "The learned potential PET-MAD-S v1.6.0, corrected to this case's 9 r²SCAN+rVV10 points, proposed the structures. From 6 unlike places it found 2 sites and traced 1 path between sites, and 4 exchanges with one surface atom, of which DFT followed the lowest if it came within about 0.6 eV of the hops. Every energy here is DFT's, but which sites a saddle joins, and the stability of each point in other directions, rest on that corrected potential. An exchange that DFT didn't follow can still end far below the adatom's lowest site.", "left_out": "The energies have no zero-point or thermal part, and no spin–orbit coupling. The cell is neutral, and the surface has no defects but those named."}, "known_errors": ["No measurement on a strained, capped, alloyed or partly covered metal was compared. Against 87 measured barriers on flat faces, mostly of metals, r²SCAN+rVV10's median error is 26% (0.08 eV), more often too high than too low, which misses our mark of 20%. Between cases that share an adatom or a substrate and differ by over 0.1 eV, it has the right order in 169 of 186 pairs, with a mean error of 47% of the mean difference. The measurements have errors too, and those of different laboratories sometimes differ severalfold. On the 67 that all three have, the median errors are 25% in r²SCAN+rVV10, 26% in PBEsol and 19% in RPBE.", "Against 26 measured adsorption energies of metal atoms, nearly all on metals, r²SCAN+rVV10's median error is 26% (0.53 eV; always guessing the measured median gives 15%), and it binds too strongly in 21. That misses our mark of 10%.", "A harder search from other starts, begun on another potential, was made for 24 random cases of this sort. It changed none of 31 barriers by over 0.03 eV, and 2 more had a value in only one of the searches. Rearranged structures are only met by chance, and it met one over 0.1 eV below the usual search's lowest in 1 of those cases. In one its lowest site was 1.6 eV (20%) higher.", "In 15 random cases on flat metals, two more layers with a finer k-mesh and more vacuum changed barriers by a mean of 0.01 eV (2% of their mean size) and at most 0.03 eV, and adsorption energies by a mean of 0.04 eV (1% or less of their mean size) and at most 0.14 eV. In 1 case the larger cell gave no barrier. In one more the two cells' lowest sites were unlike structures, 2.8 eV apart.", "In 11 random cases on flat metals, a wider cell changed barriers by a mean of 0.01 eV (3% of their mean size) and at most 0.07 eV, and adsorption energies by a mean of 0.04 eV (1% of their mean size) and at most 0.11 eV. In one more the two cells' lowest sites were unlike structures, 1.1 eV apart."], "meanings": "An adsorption energy is from the clean slab and the free atom, and is negative where the atom binds. A barrier for hopping is the highest saddle on the lowest route that was found from the adatom's lowest site to a copy of it, less that site's energy. A structure counts as rearranged, and not as a site, if an atom of the slab has left its place, or if the adatom lies over 2 Å below where it would touch the slab from above (by covalent radii).", "energies_eV": {"barrier for hopping, in the easiest direction": {"r²SCAN+rVV10": 0.084, "PBEsol": 0.091, "RPBE": 0.074}, "adsorption energy": {"r²SCAN+rVV10": -2.776, "PBEsol": -2.745, "RPBE": -1.968}}, "agreement_between_methods": ["The barrier for hopping spans 0.017 eV among these 3 methods, or 20% of their mean size.", "The adsorption energy spans 0.808 eV among these 3 methods, or 32% of their mean size.", "They agree on the sign of each energy that more than one of them gives."], "rates_per_second": {"about": "At 25, 100, 250 and 400 °C, for crossing one copy of that saddle from the site that its barrier counts from, by transition-state theory with no tunnelling or recrossing. Every method takes r²SCAN+rVV10's prefactors, which treat the adatom alone, on a held slab, as a quantum harmonic oscillator. The prefactors haven't been checked against measurements, and an error of 0.1 eV in a barrier changes a rate 49-fold at 25 °C and 5.6-fold at 400 °C.", "hopping, in the easiest direction": {"prefactor": "2.1e12, 2.1e12, 2.1e12, 2.1e12 (from vibrations of 2.9, 2.9 and 4.9 THz at the site, and 3.9 and 5.0 THz across the saddle)", "note": "The barrier is under 3 kT from 25 °C in RPBE, and from 100 °C in r²SCAN+rVV10 and PBEsol. The motion is then no longer by separate hops, and the rate is only a scale.", "r²SCAN+rVV10": "7.9e10, 1.5e11, 3.2e11, 4.9e11", "PBEsol": "6.0e10, 1.2e11, 2.8e11, 4.3e11", "RPBE": "1.2e11, 2.1e11, 4.0e11, 5.8e11", "fastest_over_slowest": "1.9, 1.7, 1.5, 1.3"}}, "routes_in_r²SCAN+rVV10": {"barrier for hopping, in the easiest direction": "Routes of this height span the whole plane. On the corrected potential one of them has 2 moves, of 1.7 and 1.7 Å, and advances by (1.5, 2.5) Å."}, "sites_and_saddles_in_r²SCAN+rVV10": {"lowest site": {"place": "an fcc hollow (above no atom of the second layer)", "nearest_neighbours_A": "3 Ag at 2.52", "height_over_the_clean_slab's_outermost_atom_A": 1.83, "most_displaced_atom_of_the_slab": "Ag, by 0.05 Å", "adatom's_Bader_charge_e": 0.04, "adatom's_Hirshfeld_moment_muB": 0.0, "change_in_the_work_function_eV": -0.15, "atoms_around_the_adatom_A": "Cu 0.00 0.00 0.00; Ag -1.51 -0.87 -1.83; Ag 1.51 -0.87 -1.83; Ag 0.00 1.74 -1.83; Ag 2.92 1.69 -1.82; Ag -2.92 1.69 -1.82; Ag 0.00 -3.37 -1.82"}, "saddle of the hop": {"energy_over_the_lowest_site_eV": 0.084, "place": "a bridge", "nearest_neighbours_A": "2 Ag at 2.46, 1 Ag at 2.93", "height_over_the_clean_slab's_outermost_atom_A": 1.8, "most_displaced_atom_of_the_slab": "Ag, by 0.16 Å", "adatom's_Bader_charge_e": 0.04, "adatom's_Hirshfeld_moment_muB": 0.0, "change_in_the_work_function_eV": -0.14, "adatom's_rough_share_of_the_motion_along_the_path": 0.95, "atoms_around_the_adatom_A": "Cu 0.00 0.00 0.00; Ag 0.82 1.38 -1.86; Ag -0.79 -1.40 -1.86; Ag -2.07 1.20 -1.69; Ag 2.11 -1.22 -1.69; Ag -0.70 0.41 -4.11"}, "other site 1": {"energy_over_the_lowest_site_eV": 0.01, "place": "an hcp hollow (above an atom of the second layer)", "nearest_neighbours_A": "2 Ag at 2.52, 1 Ag at 2.53", "height_over_the_clean_slab's_outermost_atom_A": 1.84, "most_displaced_atom_of_the_slab": "Ag, by 0.05 Å", "adatom's_Bader_charge_e": 0.04, "adatom's_Hirshfeld_moment_muB": 0.0, "change_in_the_work_function_eV": -0.15, "atoms_around_the_adatom_A": "Cu 0.00 0.00 0.00; Ag 1.50 0.87 -1.83; Ag 0.00 -1.74 -1.83; Ag -1.51 0.87 -1.83; Ag 2.92 -1.69 -1.82; Ag 0.00 3.38 -1.82; Ag -2.92 -1.69 -1.82; Ag 0.00 0.00 -4.16"}}, "clean_surface": {"work_function_eV": {"r²SCAN+rVV10": 4.48, "PBEsol": 4.55, "RPBE": 4.19}, "top_layer's_d_band_centre_from_the_Fermi_level_eV": {"r²SCAN+rVV10": {"Ag": -4.4}}}, "free_atom": {"moment_muB": {"r²SCAN+rVV10": 1.0, "PBEsol": 1.0, "RPBE": 1.0}}, "run_times": ["r²SCAN+rVV10 relaxation of a bulk metal in the DFT code (1 atoms): 8 s on 8 vCPUs (AMD EPYC).", "r²SCAN+rVV10 relaxation of a clean slab (64 atoms): 350 s on 16 vCPUs (AMD EPYC).", "search for sites and paths on the learned potential PET-MAD-S v1.6.0 (65 atoms): 121 s on 8 vCPUs (AMD EPYC).", "r²SCAN+rVV10 single points that steer the search in the DFT code, 2 runs (65 atoms): 9 to 19 s each on one H100.", "search for sites and paths on the learned potential PET-MAD-S v1.6.0, corrected to the DFT points so far, 2 runs (65 atoms): 188 to 292 s each on 8 vCPUs (AMD EPYC).", "r²SCAN+rVV10 points that settle a minimum, and its search for lower states, in the DFT code, 2 runs (65 atoms): 46 to 49 s each on one H100.", "r²SCAN+rVV10 points that settle a saddle, and its search for lower states, in the DFT code (65 atoms): 38 s on one H100.", "r²SCAN+rVV10 single point of a clean slab, with the search for lower states, in the DFT code (64 atoms): 531 s on 16 vCPUs (Intel Xeon 6975P-C).", "r²SCAN+rVV10 states of a free atom in the DFT code (1 atoms): 31 s on 8 vCPUs (AMD EPYC).", "r²SCAN+rVV10 single points for the adatom's vibrations in the DFT code, 2 runs (65 atoms): 23 s each on one H100.", "PBEsol relaxation of a bulk metal in the DFT code (1 atoms): 8 s on 8 vCPUs (AMD EPYC).", "PBEsol relaxation of a clean slab, 2 runs (64 atoms): 33 to 220 s each on 16 vCPUs (AMD EPYC, AMD EPYC 9755).", "PBEsol single point of a clean slab, with the search for lower states, in the DFT code (64 atoms): 341 s on 16 vCPUs (AMD EPYC 9755).", "PBEsol states of a free atom in the DFT code (1 atoms): 11 s on 8 vCPUs (AMD EPYC).", "PBEsol points that settle a minimum, and its search for lower states, in the DFT code, 2 runs (65 atoms): 28 s each on one H100.", "PBEsol points that settle a saddle, and its search for lower states, in the DFT code (65 atoms): 36 s on one H100.", "RPBE relaxation of a bulk metal in the DFT code (1 atoms): 8 s on 8 vCPUs (AMD EPYC).", "RPBE relaxation of a clean slab, 2 runs (64 atoms): 32 to 329 s each on 16 vCPUs (AMD EPYC, Intel Xeon 6975P-C).", "RPBE single point of a clean slab, with the search for lower states, in the DFT code (64 atoms): 416 s on 16 vCPUs (Intel Xeon).", "RPBE states of a free atom in the DFT code (1 atoms): 11 s on 8 vCPUs (AMD EPYC).", "RPBE points that settle a minimum, and its search for lower states, in the DFT code, 2 runs (65 atoms): 27 to 32 s each on one H100.", "RPBE points that settle a saddle, and its search for lower states, in the DFT code (65 atoms): 30 s on one H100."]}